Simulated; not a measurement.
{"formula": "HgNi2F6", "space_group": "P-31m", "property": "refractive index and optical absorption", "method": {"name": "r²SCAN+U by independent particles, moved to HSE06's gap, without excitons, local fields, phonons or spin–orbit coupling", "program": "dft", "known_error": "We have no test on magnets, and in our tests on 54 other crystals with direct gaps over 1.2 eV, it missed the refractive index measured below the gap by 3% on average."}, "notes": ["In a magnet one shift for all transitions is crude, and those within an ion's own shell, which colour many such crystals, are missing. If p, d or f levels of Hg form a band edge, spin–orbit coupling mixes them, which can brighten a weak or forbidden transition, though not one that parity forbids, and can shrink the spread between polarisations.", "The onsets share the error of HSE06's gap. In our tests on 44 magnetic insulators of 3d metals, HSE06 missed the measured gap, mostly an edge of absorption, by 0.7 eV on average, and was usually too wide.", "Coordinates of k are in the reciprocal axes of the conventional cell.", "The remaining notes are on the crystal's structure and ground state.", "In our tests on five chlorides and bromides, the gap in r²SCAN with a U was up to 1.5 eV too narrow. We have tested no fluoride, whose gap may be several eV too narrow.", "r²SCAN+U can choose the wrong magnetic order, or give one to a crystal that really has none."], "values": {"refractive_index_at_long_wavelengths": 1.63, "electronic_permittivity": 2.65, "refractive_index_at_589_nm": 1.65, "refractive_index_at_589_nm_by_polarisation": {"across c": 1.65, "along c": 1.64}, "birefringence_at_long_wavelengths": 0.008, "birefringence_at_589_nm": 0.008, "abbe_number": 36, "onset_of_direct_absorption_at_1_per_μm_eV": 4.47, "onset_above_band_gap_eV": 0.79, "onset_of_direct_absorption_at_10_per_μm_eV": 5.12, "direct_absorption_at_589_nm_per_μm": 0, "efficiency_of_an_ideal_solar_cell_0.5_μm_thick_by_direct_absorption_percent": 0.0}, "structure": {"cell": {"a": 5.237, "c": 4.895}, "sites": [["Hg", "1a", 0, 0, 0], ["Ni", "2d", "1/3", "2/3", 0.5], ["F", "6k", 0.3583, 0, 0.2782]], "relaxed_in": "r²SCAN+U (U = 2.4 eV on Ni)", "starting_structure": "a calculated one from the Alexandria database"}, "ground_state": {"method": "r²SCAN+U", "program": "dft", "energy_above_hull_meV_per_atom": 22, "magnetic_order": "antiferromagnetic"}, "notes_on_the_results": {"notes": ["Every transition is moved up by 1.07 eV, which makes the least direct gap 3.78 eV, as in HSE06. The band gap in HSE06 is 3.68 eV, and without phonons nothing is absorbed between the two.", "The transition across r²SCAN+U's least direct gap, at a point near k = (0, 0, 0.04), is weak: its Kane energy 2|p|²/m is 0.03 eV, as a mean over polarisations (0.05 across c and 0.00 along c). The first transition at that point whose mean Kane energy is 1 eV or more lies 1.85 eV higher.", "Direct absorption that is under 1 per μm, but can still matter in a thick piece, begins at the least direct gap of 3.78 eV.", "Some polarisation reaches 1 per μm at 4.43 eV, and at 4.57 eV all of them do, a spread of 0.14 eV. By axis, it is first reached at 4.43 eV across c and 4.57 eV along c.", "Up to 11 eV, the mean ε₂, smoothed by 0.1 eV, has peaks of 1.4 at 5.7 eV, 1.4 at 6.3 eV, 2.0 at 7.9 eV and 1.6 at 9.4 eV."]}, "run_times": {"this_property": ["HSE06 single point with band energies (9 atoms, 80 k-points, bands at 5 k-points, spin-polarised): 73 s on 16 vCPUs (Intel Xeon).", "r²SCAN+U single point with independent-particle optics (9 atoms, 392 k-points, 86 bands, k·p interpolation between the k-points, spin-polarised): 2.9 min on 4 vCPUs (Intel Xeon).", "r²SCAN+U single point with independent-particle optics (9 atoms, 392 k-points, 1 k-point for the optics, 25 empty bands, spin-polarised): 1.9 min on 4 vCPUs (Intel Xeon).", "Together these used 39 vCPU-minutes."]}}